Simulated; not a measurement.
{"formula": "CdTe", "space_group": "F-43m", "property": "point defect", "of": {"defect": "In on Cd's site"}, "method": {"name": "HSE06 supercell at one k-point, with the atoms relaxed from where r²SCAN+rVV10 left them after a search in PBEsol, and corrected for its size, with r²SCAN+rVV10's changes of energy in a larger supercell of 128 atoms", "program": "VASP 6.6.1, with our DFT code for the band gap and the permittivities, and pydefect 0.10.1 for the correction", "known_error": "Twenty donors' levels were 0.13 eV from measured ones on average, but the eight deeper than 0.1 eV were 0.3 off and the worst 1.2; those tests had no larger supercell and no relaxation in the hybrid."}, "notes": ["Charges from +1 to −1 were calculated, in a supercell of 54 atoms whose images lie 13.8 Å apart. There, at one mean-value k-point, away from Γ, VASP relaxed ten defect structures with PBEsol, and then, with r²SCAN+rVV10, the best at each charge that the defect held. A relaxation stops, often at its first step in the second functional, once it is predicted to gain under 4 meV more in the first or 8 meV in the second, and that gain is counted. One that runs out of steps may have up to 50 meV left. The size correction (after Kumagai and Oba) uses a static permittivity of 10.5.", "A DX centre isn't ruled out, since the search has missed that deep state of charge −1 in other such donors. Only the nearest neighbours are listed, so longer bonds may be left out.", "A shallow level's depth isn't the hybrid's own, since the model takes its mass and permittivity from the study in r²SCAN.", "The remaining notes are on the crystal's structure and ground state.", "Without spin–orbit coupling, a narrow gap in r²SCAN+rVV10 of a compound of Sb, Te, Hg or Tl can be too wide as well as too narrow.", "With spin–orbit coupling a gap in r²SCAN+rVV10 is usually too narrow, so it needn't be nearer the real one than the gap without."], "structure": {"cell": {"a": 6.52}, "sites": [["Cd", "4a", 0, 0, 0], ["Te", "4c", 0.25, 0.25, 0.25]], "relaxed_in": "r²SCAN+rVV10", "starting_structure": "a measured one from the Crystallography Open Database"}, "values": {"host_band_gap_eV": 1.57, "stable_charges": [1, 0], "transition_levels": [{"charges": "+1/0", "above_valence_band_eV": 1.56, "below_conduction_band_eV": 0.01, "kind": "shallow donor"}]}, "measured": ["Measured on CdTe (F-43m): defect level below the conduction band 0.01 eV (for In, donor, electrical measurements).", "Measured on CdTe (F-43m): defect level below the conduction band 14.08 meV (for In, donor, Cd site, photoluminescence).", "Measured on CdTe (F-43m): defect level below the conduction band 14.5 meV (for In, donor, Cd site, Hall effect).", "Measured on CdTe (F-43m): defect level below the conduction band 0.01 eV (for In, donor, substitutional).", "Measured on CdTe (F-43m): defect level below the conduction band 14 meV (for In, donor).", "Measured on CdTe (F-43m): defect level below the conduction band 0.01 eV (for In, shallow donor)."], "ground_state": {"method": "r²SCAN+rVV10", "program": "our DFT code", "energy_above_hull_meV_per_atom": 0, "magnetic_order": "none"}, "notes_on_the_results": {"notes": ["VASP then relaxed the perfect cell and three of the defect's structures in HSE06, on the same lattice but without dispersion forces. The perfect cell's atoms hardly moved. The valence-band top is the perfect cell's highest level, moved by r²SCAN's step from its k-point to the true top, and the gap of 1.6 eV is HSE06's by our DFT code. These values leave out spin–orbit coupling, which narrows the ground state's gap by 0.26 eV.", "With r²SCAN+rVV10, VASP also relaxed the states that are stable or nearly so in a larger supercell, of 128 atoms whose images lie 18.4 Å apart, and corrected them likewise. That changed their energies by 0.00 eV at +1, −0.02 eV at 0 and +0.05 eV at −1. HSE06 wasn't run in that cell, and its energies at those charges are given the same changes.", "As the Fermi level rises through the gap, the defect's charge goes from +1 to 0. (+1/0) is shallow: no deeper state of its electron was found, and a hydrogen-like model with a calculated band mass of 0.11 free-electron masses binds it by roughly 0.013 eV. No negative state was found to be stable in the gap (though the crossing (+1/−1) lies only 0.28 eV inside the conduction band).", "Counting from the valence-band top, the study from r²SCAN+rVV10's energies, in the same gap, has (+1/0) shallow, about 0.013 eV from the conduction-band bottom by a hydrogen-like model.", "At a charge of +1, it has 4 Te at 2.79 Å, where Cd had 4 Te at 2.82 Å.", "At a charge of −1 it can rearrange, but the best such structure that was found misses being stable by 0.57 eV where it comes nearest: it has 3 Te at 3.02 Å and 3 Cd at 3.32 to 3.35 Å, where Cd had 4 Te at 2.82 Å, and lies 2.0 Å off the site.", "The defect's own relaxation in HSE06 gained 0.01 eV at +1, 0.00 eV at 0 and 0.01 eV at −1."]}, "run_times": {"this_property": ["Our DFT code, r²SCAN single point, 2 runs (2 atoms): 2 s (5×5×5 k-mesh) and 3 s (8×8×8 k-mesh) on 4 vCPUs (Intel Xeon 6975P-C).", "Our DFT code, r²SCAN single point with band energies, 3 runs (2 atoms): from 3 s (7×7×7 k-mesh, bands at 4 k-points) to 5 s (5×5×5 k-mesh, bands at 2 k-points) on 4 vCPUs, summing to 12 s.", "Our DFT code, HSE06 single point (2 atoms, 6×6×6 k-mesh): 4 s on 16 vCPUs (AMD EPYC).", "Our DFT code, r²SCAN DFPT Γ-point phonons, permittivity and Born charges with their ground state (2 atoms, 7×7×7 k-mesh, 10×10×10 k-mesh for the density and further k-points of its own for the field's response): 36 s on 4 vCPUs (AMD EPYC).", "pydefect, finite-size charge corrections, 17 runs: 2 to 3 s each on 4 vCPUs, summing to 36 s.", "Its runs, timed or not, include those on the perfect crystal, and the semilocal search for the defect's structures."]}}